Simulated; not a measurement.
{"step": "ring-C6* → chain-C6*", "abbreviations": {"ring-C6": "a ring of bare carbon atoms, C6", "chain-C6": "a chain of bare carbon atoms, C6"}, "face": "Al₃Ta(110)", "about": "Part of a survey of atoms and small clusters of C, B, Si and P, some with N or O, which a precursor or co-reactant might leave in the thermal atomic layer deposition of Al3Ta on itself. The slab was cut from the crystal at rev-vdW-DF2's lattice (a = 3.846, c = 8.550 Å), and is 8.1 Å thick, with its lowest 57% of atoms held and Al outermost. In rev-vdW-DF2 it had the lowest surface energy of 23 endings of 9 low-index faces that aren't polar, each in its smallest cell, at chemical potentials midway between those of the film's equilibria with its two neighbouring solids. In rev-vdW-DF2's tests of this slab with Cl, CO and an adatom, a finer k-mesh than the energies' moved an energy of adsorption by up to 0.01 eV (0.7%), a wider cell (where the site was the same) by 0.01 eV (0.6%), and more held layers by 0.04 eV (2.3%), where the percentages are of those energies' mean size.", "method": "Plane-wave PAW DFT in our DFT code. rev-vdW-DF2 made the structures and vibrations, from starts that learned potentials proposed, and r²SCAN+rVV10, optB88-vdW and RPBE are single points on those structures. optB88-vdW is close kin to rev-vdW-DF2, so their agreement shows little, and RPBE has no dispersion, so it binds large fragments too weakly. A star marks what is adsorbed. Each fragment is alone in its cell on a clean face, where a film that grows is crowded and rough. Energies are electronic, with no zero-point energy unless they say so. The slab is Al66Ta18, with its lowest 48 atoms held, in a cell of 1.40 nm² by 25 Å, with a dipole correction. Its k-mesh is 2×2 shifted for structures and 3×3 for energies, which are extrapolated from a Gaussian smearing of 0.2 eV. Each energy had a search for lower electronic states. rev-vdW-DF2's also tested for a magnet, and the other methods have spin only where it found one. Wavenumbers are with the slab held still, so by the reduced mass the stretch of a bond to one of its atoms is too low, by up to about half where that atom is much the lighter. Reactants and products are each at their lowest found, and apart, from runs that aren't among those timed here. Atoms count as bonded within 1.22 times the sum of their covalent radii plus 0.1 Å, and hollows of different stacking aren't told apart.", "search": "The learned potential PET-MAD began 18 scans and 40 guesses with the bonds half made, and refined the lowest, which it also tried at 24 other places. Another learned potential climbed from 32 copies of the lowest tops. DFT tried 3 of the lowest paths, and a lower one may exist. Moves between sites and conformers are taken to be faster than the step. One calculator jumped between all these structures, which is the likely cause of any warning on its trajectory's energy.", "known_errors": ["Against 15 barriers of small molecules on Ru, Rh, Ir and NiAl, derived from measurements (three are those of functionals that match molecular beams, one of them RPBE), the mean absolute error was 0.41 eV (46% of the mean size) in rev-vdW-DF2, 0.50 (55%) in r²SCAN+rVV10, 0.35 (39%) in optB88-vdW and 0.16 (18%) in RPBE. On average rev-vdW-DF2 put the 7 from the gas 0.56 eV (77%) too low, the 5 splittings on the surface 0.29 eV (31%) too low and the 3 recombinations 0.28 eV (22%) too high. In rev-vdW-DF2, 29 differences between them of over 0.2 eV (0.87 on average) were 58% off, and 86% had the right sign. So rev-vdW-DF2 missed our pass mark (0.2 eV and 25%, with differences under 50% off and 85% right in sign). RPBE met it. Trends between faces are barely tested. No measured case had a halogen, a precursor or a large ligand, or was on Mo or a silicide.", "No measured case had B, Si, P, a bare cluster or a C–C scission, and the error in an energy of formation grows with each atom.", "A random 162 steps were searched again on PET-MAD alone, about three times as hard and from another seed. In rev-vdW-DF2 its top was over 0.1 eV lower (about 14% of a typical barrier) in 24, and that much higher in 11. Only 10 of the lower ones were converged saddles that lead to the products, and those were at most 0.5 eV lower.", "As a test of the program alone, VASP made r²SCAN+rVV10 single points on the same structures for 1099 steps of smaller fragments without spin. Its barriers differed from our DFT code's by a mean 0.004 eV (0.6% of their mean size), and by at most 0.03."], "outcome": "The top is a saddle that was converged on DFT's forces, with a negative curvature along its mode. DFT relaxations from its two sides gave the structures before and after it. Those could stop at 0.05 eV/Å, so either may be a shelf and no true minimum.", "top_above_the_reactants_eV": {"rev-vdW-DF2": 0.79, "r²SCAN+rVV10": 0.58, "optB88-vdW": 0.93, "RPBE": 0.56, "range": "0.37 eV, 52% of their mean size (0.35 eV without RPBE)"}, "reaction_energy_eV": {"rev-vdW-DF2": -0.74, "r²SCAN+rVV10": -1.06, "optB88-vdW": -0.63, "RPBE": -1.21, "range": "0.58 eV, 64% of their mean size (0.43 eV without RPBE)", "signs": "agree"}, "rates": {"about": "By transition-state theory, at kT/h over the highest in free energy of the top and the two sides, with no tunnelling, diffusion or count of equivalent paths. Where two fragments meet, a constant is per site, and is to be multiplied by both coverages. The adsorbate's atoms vibrate harmonically on a rigid slab, with imaginary modes and those under 50 cm⁻¹ raised to that, which understates the entropy of what is loosely bound.", "°C": [200, 300, 400], "forward": {"rev-vdW-DF2_zero_point_change_to_the_top_eV": -0.13, "rev-vdW-DF2_prefactor_over_the_top_at_300_°C_per_s": "2.1e+13", "log10_rate_constant_per_s": {"rev-vdW-DF2": [6.1, 7.5, 8.4], "r²SCAN+rVV10": [8.4, 9.4, 10.1], "optB88-vdW": [4.7, 6.3, 7.5], "RPBE": [8.7, 9.6, 10.2], "range": [4.0, 3.3, 2.7], "range_without_RPBE": [3.7, 3.1, 2.6]}}, "backward": {"rev-vdW-DF2_zero_point_change_to_the_top_eV": 0.01, "rev-vdW-DF2_prefactor_over_the_top_at_300_°C_per_s": "1.6e+12", "log10_rate_constant_per_s": {"rev-vdW-DF2": [-4.2, -1.4, 0.6], "r²SCAN+rVV10": [-5.3, -2.3, -0.1], "optB88-vdW": [-4.5, -1.6, 0.4], "RPBE": [-6.7, -3.5, -1.2], "range": [2.5, 2.1, 1.8], "range_without_RPBE": [1.1, 0.9, 0.7]}}}, "in_rev-vdW-DF2": {"apart": {"ring-C6*": "C to 1 Al and 1 Ta (×6)", "chain-C6*": "C to 2 Al and 1 Ta (×2); C to 1 Al and 1 Ta (×2); C to 1 Al (×2)"}, "along_the_path": {"before": {"eV_against_the_top_on_the_structures_mesh": -0.8, "parting_C1–C6_Å": 1.44, "bonded": "C to 2 Al and 1 Ta; C to 1 Al and 1 Ta (×3); C to 3 Al and 1 Ta (×2)"}, "top": {"eV_against_the_top_on_the_structures_mesh": 0.0, "parting_C1–C6_Å": 2.1, "bonded": "C to 2 Al and 1 Ta (×2); C to 1 Al and 1 Ta (×3); C to 3 Al and 1 Ta"}, "after": {"eV_against_the_top_on_the_structures_mesh": -0.2, "parting_C1–C6_Å": 2.79, "bonded": "C to 2 Al and 1 Ta (×2); C to 1 Ta; C to 1 Al and 1 Ta (×2); C to 3 Al and 1 Ta"}}, "at_the_top": {"bonds_to_the_slab_Å": {"C1–Al(s)": [1.9, 2.09], "C1–Ta(s)": [2.51], "C2–Al(s)": [2.1], "C2–Ta(s)": [2.38], "C3–Al(s)": [1.96], "C3–Ta(s)": [2.36], "C4–Al(s)": [1.91], "C4–Ta(s)": [2.41], "C5–Al(s)": [2.21, 2.36], "C5–Ta(s)": [2.4], "C6–Al(s)": [2.01, 2.1, 2.28], "C6–Ta(s)": [2.4]}, "own_bonds_Å": {"C1–C2": 1.35, "C2–C3": 1.44, "C3–C4": 1.44, "C4–C5": 1.42, "C5–C6": 1.4}, "bader_charge_e": "not given, as its basins were doubtful", "work_function_eV": {"clean": 4.01, "with_it": 3.98}, "d_band_centre_of_the_bonded_atoms_when_clean_eV": 0.47, "largest_move_of_a_slab_atom_Å": 0.86, "wavenumbers_cm-1": "233i 264 294 303 333 372 388 427 442 491 550 566 818 963 1071 1180 1302 1451", "structure_Å": "C1 0.00 0.00 1.07; C2 -0.95 0.95 1.19; C3 -0.80 2.39 1.13; C4 0.56 2.84 1.01; C5 1.72 2.09 0.65; C6 1.85 0.72 0.37; Ta(s) -0.01 1.53 -0.92; Al(s) 1.30 -1.21 0.38; Al(s) -1.74 -0.68 0.13; Al(s) -1.74 3.84 0.20; Al(s) 1.45 4.43 0.43; Al(s) 2.73 1.70 -1.27; Al(s) 3.78 -0.42 -0.03"}}, "notes_on_the_results": {"doubts": ["The top moves an atom of the slab by 0.86 Å, so it doesn't simply lie on the face as that was cut."]}, "run_times": ["a search for a fragment's poses with the learned potential PET-MAD (90 atoms): 1,075 s on 16 vCPUs (Intel Xeon).", "a search for a step's saddles with the learned potential PET-MAD (90 atoms): 1,534 s on 16 vCPUs (Intel Xeon).", "rev-vdW-DF2 search for a saddle and its ends in our DFT code, with the learned potential PET-MAD choosing the steps, 2 runs (90 atoms): 889 to 1,038 s each on 16 vCPUs (AMD EPYC, Intel Xeon).", "rev-vdW-DF2 relaxation of a slab in our DFT code (84 atoms): 35 s on 16 vCPUs (AMD EPYC).", "rev-vdW-DF2 single point on a slab in our DFT code, with a search for lower electronic states, 3 runs (84 to 90 atoms): 18 to 651 s each on 16 vCPUs (AMD EPYC, Intel Xeon).", "r²SCAN+rVV10 single point on a slab in our DFT code, with a search for lower electronic states, 2 runs (84 to 90 atoms): 126 to 132 s each on 16 vCPUs (AMD EPYC).", "optB88-vdW single point on a slab in our DFT code, with a search for lower electronic states, 2 runs (84 to 90 atoms): 29 to 141 s each on 16 vCPUs (AMD EPYC, Intel Xeon).", "RPBE single point on a slab in our DFT code, with a search for lower electronic states, 2 runs (84 to 90 atoms): 28 to 106 s each on 16 vCPUs (AMD EPYC, Intel Xeon).", "searches for saddles and their ends with a learned potential, and not DFT (90 atoms): 17 s on one shared H100.", "rev-vdW-DF2 force constants of an adsorbate by finite differences in our DFT code (90 atoms): 464 s on 16 vCPUs (AMD EPYC)."]}